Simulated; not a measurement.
{"formula": "ScZn11Ge", "space_group": "C2/m", "property": "orbital make-up of the electronic states", "method": {"name": "r²SCAN, with Löwdin's projections of the states", "program": "our DFT code", "known_error": "In our tests on 61 crystals, our DFT code and VASP agreed within 0.05 eV on a centre and 1 point on a share nine times in ten, but another choice of orbitals often changes a share by 10 to 60% of itself, and typically moves a centre by 0.1 eV, or by 0.3 for an early metal's d and 0.7 for a metal's p."}, "notes": ["Our DFT code projects the states on free atoms' orbitals, made orthogonal by Löwdin's method, and our own script averages over energy, so counts and shares are approximate.", "A shell's centre is the mean energy of the middle 80% of its filled states, over all its element's atoms, and its marks are the means around their 10% and 90% points. Its count includes its share of the bonds, so a formally empty shell has one too.", "In our tests against measurement (in arXiv:1505.05245 and arXiv:2007.11150), r²SCAN put the d states of Zn and Cd 1.6 to 3.2 eV too high.", "Energies are from the Fermi level, and states are counted down to −17 eV. A shell may have gaps between its marks, so its centre is a mean and needn't be a level. Weight in a distant band can pull a mark far out, and the centre too.", "Densities of states are of both spins, and are converged to about 5%, except beside narrow peaks and in dips. Those at the Fermi level are averaged over about 0.1 eV, so beside a steep edge they take in its tail.", "The d shell of Sc is wide enough to take in part of the neighbours' states, so its weight in the filled states and at the Fermi level can be too high."], "caution": "Some of these results are doubtful; see the notes after them.", "values": {"filled_shells": {"Sc 3d": {"electrons_per_atom": 2.3, "centre_eV": -1.78, "lower_mark_eV": -5.8, "upper_mark_eV": -0.3}, "Zn 3d": {"electrons_per_atom": 10.0, "centre_eV": -8.05, "lower_mark_eV": -8.8, "upper_mark_eV": -7.5}, "Ge 4s": {"electrons_per_atom": 1.8, "centre_eV": -9.35, "lower_mark_eV": -11.8, "upper_mark_eV": -3.1}, "Ge 4p": {"electrons_per_atom": 4.0, "centre_eV": -4.45, "lower_mark_eV": -8.7, "upper_mark_eV": -1.3}}, "states_at_the_fermi_level_per_eV_per_atom": 0.25, "mean_states_per_eV_per_atom_in_ranges_from_the_fermi_level": {"−1.5 to 0 eV": 0.28, "−0.3 to 0 eV": 0.26, "0 to 0.3 eV": 0.24, "0 to 1.5 eV": 0.34}, "shares_at_the_fermi_level_percent": {"Sc 3d": 24, "Ge 4p": 7, "Zn 3d": 2, "Ge 4s": 2, "the rest": 65}, "states_at_the_fermi_level_per_eV_per_atom_of_its_element": {"Sc 3d": 0.8, "Zn 3d": 0.007, "Ge 4s": 0.075, "Ge 4p": 0.22}}, "structure": {"cell": {"a": 5.253, "b": 12.284, "c": 6.648, "beta": 113.32}, "sites": [["Sc", "2a", 0, 0, 0], ["Zn", "2d", 0, 0.5, 0.5], ["Zn", "4e", 0.25, 0.25, 0], ["Zn", "8j", 0.0962, 0.3916, 0.212], ["Zn", "8j", 0.1926, 0.1789, 0.3509], ["Ge", "2c", 0, 0, 0.5]], "relaxed_in": "r²SCAN", "starting_structure": "a calculated one from the Alexandria database"}, "ground_state": {"method": "r²SCAN", "program": "our DFT code", "energy_above_hull_meV_per_atom": 85, "magnetic_order": "none"}, "notes_on_the_results": {"notes": ["Within 1.5 eV of the Fermi level the density of states, per eV and atom and averaged over about 0.1 eV, is highest (0.58) at the upper end of that range. Within 1.5 eV of the Fermi level it is lowest (0.22) at −0.40 eV.", "The rest of the states lies in shells that aren't named, such as most elements' outer s, or in no orbital, as between the atoms. At the Fermi level it is so large that the named shells are a poor description. Most metals' empty p shells aren't projected on, so their neighbours' counts and shares take in part of that weight."]}, "run_times": {"this_property": ["Our DFT code, r²SCAN single point with density of states (13 atoms, 384 k-points, 2,475-point k-mesh for the density of states): 48 s on 16 vCPUs (AMD EPYC)."]}}